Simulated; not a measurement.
{"formula": "NiP", "space_group": "Cmc2_1", "property": "surface energy and work function", "of": {"face": "(1 0 0)", "termination": "P, with Ni at 0.14 Å beneath it as cut"}, "method": {"name": "r²SCAN on a slab", "program": "dft", "known_error": "In our r²SCAN tests, work functions were 0.2 eV too low on average and up to 0.7 (37 faces of 16 crystals), and five elements' mean surface energies within 21% of measurement; compounds' are untested."}, "notes": ["The slab has no spin, so any moment that Ni would take up at the face is left out.", "The surface stress is rough: in our test on one face of a metal, it went from 0.8 to 1.9 N/m with the mesh and the thickness.", "The cut breaks 13.7 Ni–P (2.25 Å) bonds per nm², besides 13.7 Ni–P (2.94 Å) contacts, for the two new faces together.", "The slab is bare and stoichiometric. A learned potential (PET-OMat) chose its cut and starting positions, from which r²SCAN relaxed it. A reconstruction may have been missed, and no other thickness was tried."], "values": {"surface_energy_J_per_m2": 1.0, "work_function_eV": 5.12, "tensile_surface_stress_averaged_over_directions_N_per_m": 1.3, "outer_atoms_move_out_from_slab_middle_A": {"P": 0.07}}, "structure": {"cell": {"a": 10.098, "b": 5.89, "c": 4.941}, "sites": [["Ni", "4a", 0, 0.0527, 0], ["Ni", "8b", 0.1463, 0.4437, 0.0303], ["P", "4a", 0, 0.3115, 0.3423], ["P", "8b", 0.1602, 0.1876, 0.6934]], "relaxed_in": "r²SCAN", "starting_structure": "a calculated one from the Materials Project", "slab": {"atoms": 36, "thickness_A": 15.1, "surface_cell": {"a": 4.94, "b": 5.89, "gamma": 90.0}}}, "ground_state": {"method": "r²SCAN", "program": "dft", "energy_above_hull_meV_per_atom": 45, "magnetic_order": "none"}, "notes_on_the_results": {"notes": ["Another cut of this face gives 0.94 J/m², as the mean of its two sides.", "The remaining notes are on the crystal's structure and ground state.", "Another structure of this formula, a measured one (COD 1537574) in space group Pbca, lies 28 meV per atom below the crystal."]}, "run_times": {"this_property": ["The learned potential PET-OMat, first guess at the structure, which DFT may not use (12 atoms): 8 s on 4 vCPUs (AMD EPYC).", "The learned potential PET-OMat, screening and relaxations of candidate slabs, 3 runs (at most 112 atoms): from 87 s (1 face) to 5.4 min (13 faces) on 16 vCPUs (AMD EPYC), summing to 9.5 min.", "r²SCAN relaxation in a fixed cell, 5 runs (36 atoms, cell with vacuum): from 41 s (56 k-points, 5 steps) to 2.1 min (49 k-points, 7 steps) on 16 vCPUs, summing to 6.2 min.", "r²SCAN single point, 8 runs: from 23 s (12 atoms, 1,400 k-points) to 87 s (36 atoms, 100 k-points, cell with vacuum) on 16 vCPUs (AMD EPYC), summing to 7.1 min.", "Together these used 6.1 vCPU-hours.", "These runs were for 5 cuts of its faces together."]}}